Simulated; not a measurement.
{"formula": "PbCuAsO4", "space_group": "P-1", "property": "electronic permittivity and Born charges", "method": {"name": "HSE06 perturbation theory, with the ions held, on the structure from r²SCAN", "program": "dft", "known_error": "In our tests of HSE06 on 19 crystals without moments, the electronic permittivity was typically 2% from the measured one, and at worst 35% too low."}, "notes": ["The indices and the reflectance, at normal incidence, hold well below the gap and above the vibrations, and the polarisability is by Clausius and Mossotti's relation. A single permittivity is a mean over directions, and the single index and the reflectance follow from the mean electronic permittivity. The principal indices are listed lowest first, and the birefringence is their spread.", "Tensors have x along a and y in the plane of a and b, and a Born tensor is that of the atom at its site's listed position, with a row for each direction of the field. An element's sites are numbered in the structure's order.", "The structure's stability wasn't tested in HSE06.", "The values leave out spin–orbit coupling.", "The remaining notes are on the crystal's structure and ground state.", "r²SCAN binds monovalent Cu in oxides too weakly against divalent Cu and the metal, by about 0.1 eV for each Cu atom in our test against measurement. So it makes Cu₂O unstable against CuO and Cu, though the real one is stable.", "r²SCAN puts Cu's and Ag's filled d levels too high, so such a compound's gap is typically 0.8 to 1.5 eV too narrow, and can close.", "With spin–orbit coupling a gap in r²SCAN is usually too narrow, so it needn't be nearer the real one than the gap without."], "values": {"electronic_permittivity": 3.92, "refractive_index": 1.98, "principal_refractive_indices": [1.939, 1.977, 2.02], "birefringence": 0.081, "reflectance_below_the_gap": 0.108, "electronic_polarisability_Å3_per_formula_unit": 12.6, "electronic_permittivity_tensor": [[3.81, -0.02, -0.08], [-0.02, 4.04, 0.08], [-0.08, 0.08, 3.9]], "born_charges_e": [{"site": "Pb", "mean": 3.34, "tensor": [[3.23, 0.24, -0.09], [0.16, 3.77, 0.2], [-0.05, 0.1, 3.02]]}, {"site": "Cu", "mean": 0.73, "tensor": [[0.59, -0.18, 0.4], [-0.14, 0.65, -0.21], [0.48, -0.27, 0.96]]}, {"site": "As", "mean": 3.68, "tensor": [[3.85, -0.58, 0.16], [-0.34, 3.56, -0.16], [0.09, 0.05, 3.62]]}, {"site": "O1", "mean": -2.12, "tensor": [[-2.13, 0.71, -0.76], [0.61, -2.25, -0.22], [-0.71, -0.07, -1.96]]}, {"site": "O2", "mean": -1.75, "tensor": [[-1.86, -0.36, -0.17], [-0.54, -1.73, 0.31], [-0.09, 0.27, -1.65]]}, {"site": "O3", "mean": -2.15, "tensor": [[-2.17, 0.56, 0.81], [0.62, -2.14, 0.18], [0.8, -0.01, -2.13]]}, {"site": "O4", "mean": -1.74, "tensor": [[-1.51, -0.39, -0.35], [-0.37, -1.85, -0.09], [-0.51, -0.08, -1.86]]}]}, "structure": {"cell": {"a": 4.865, "b": 5.847, "c": 7.996, "alpha": 78.23, "beta": 74.97, "gamma": 84.06}, "sites": [["Pb", "2i", 0.0645, 0.2917, 0.3203], ["Cu", "2i", 0.377, 0.809, 0.9945], ["As", "2i", 0.4231, 0.2007, 0.6853], ["O", "2i", 0.2249, 0.3727, 0.5604], ["O", "2i", 0.2354, 0.9664, 0.8088], ["O", "2i", 0.2702, 0.9059, 0.4368], ["O", "2i", 0.4907, 0.3672, 0.8213]], "relaxed_in": "r²SCAN", "starting_structure": "a calculated one from the Materials Project"}, "ground_state": {"method": "r²SCAN", "program": "dft", "energy_above_hull_meV_per_atom": 5, "magnetic_order": "none"}, "run_times": {"this_property": ["HSE06 single point (14 atoms, 24 k-points): 14 s on 16 vCPUs (AMD EPYC).", "HSE06 DFPT permittivity and Born charges with their ground state (14 atoms, 24 k-points, further k-points of its own for the field's response): 2.0 min on 16 vCPUs (AMD EPYC).", "Together these used 35 vCPU-minutes."]}}